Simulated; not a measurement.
{"formula": "CuBSeS", "space_group": "Cc", "property": "pair of antisites", "of": {"defect": "B and Cu on each other's sites", "charge": 0}, "method": {"name": "r²SCAN supercell, relaxed in a fixed cell", "program": "dft", "known_error": "It wasn't checked against measurement; in our tests larger cells changed it by up to 0.52 eV, and may change it by more where the two atoms aren't neighbours or leave their sites."}, "notes": ["Two nearby atoms of unlike elements, from among B and Cu, were exchanged in a supercell of 64 atoms that repeats every 10.3 Å, and all atoms were relaxed in the fixed cell.", "Only the neutral defect was calculated, though in a crystal with a gap a charged one may cost less.", "The remaining notes are on the crystal's structure and ground state.", "r²SCAN puts Cu's and Ag's filled d levels too high, so such a compound's gap is typically 0.6 to 1.1 eV too narrow, and can close."], "structure": {"cell": {"a": 7.272, "b": 7.272, "c": 5.846, "beta": 127.08}, "sites": [["Cu", "4a", 0, 0.137, 0], ["B", "4a", 0.0228, 0.385, 0.5011], ["Se", "4a", 0.165, 0.1479, 0.7502], ["S", "4a", 0.1161, 0.4019, 0.2516]], "relaxed_in": "r²SCAN", "starting_structure": "a calculated one from the Open Quantum Materials Database"}, "values": {"energy_to_exchange_two_nearby_atoms_eV": 2.26}, "ground_state": {"method": "r²SCAN", "program": "dft", "energy_above_hull_meV_per_atom": 35, "magnetic_order": "none"}, "notes_on_the_results": {"notes": ["The cheapest pair is B–Cu (3.36 Å), whose exchange takes 2.26 eV.", "The mean distance to the atoms that were nearest to each site goes from 2.02 to 2.25 Å with Cu on B's site (2 Se and 2 S, which end at 2.18 to 2.35 Å) and from 2.32 to 2.06 Å with B on Cu's site (2 Se and 2 S, which end at 1.92 to 2.27 Å). The distances that shorten by 0.4 Å or more, to under 3.6 Å, are 1 B–Cu from 3.52 to 2.85 Å, 2 S–Se from 3.67 to 3.26 Å, 1 S–S from 3.72 to 3.19 Å, 1 B–Cu from 3.80 to 3.31 Å, 2 S–Se from 4.01 to 3.52 Å and 1 B–S from 4.02 to 3.38 Å. One B atom moves by 0.8 Å.", "The crystal's gap in r²SCAN is 1.65 eV, and the swap leaves no level deep in it, and no free electrons or holes. Its empty levels lie down to about 0.2 eV under the conduction band.", "A learned potential (PET-OMat) gave DFT its first guesses, and found no other low minimum by pushing the atoms around this pair, leaving aside any in which it goes back. Also relaxed: B–Cu (3.42 Å), 0.02 eV higher; B–Cu (3.48 Å), 0.04 eV higher; B–Cu (3.80 Å), 0.06 eV higher; B–Cu (3.52 Å), 0.08 eV higher; B–Cu (3.60 Å), 0.09 eV higher."]}, "run_times": {"this_property": ["The learned potential PET-OMat, relaxations of a supercell with an antisite pair (64 atoms, 6 defect positions): 49 s on 16 vCPUs (AMD EPYC).", "r²SCAN relaxation in a fixed cell, 4 runs (64 atoms, 9 k-points): from 22 s (5 steps) to 40 s (7 steps) on 16 vCPUs (AMD EPYC), summing to 2.0 min.", "r²SCAN relaxation in a fixed cell, 3 runs (64 atoms, 9 k-points): from 92 s (5 steps) to 4.7 min (10 steps) on 4 vCPUs, summing to 10 min.", "r²SCAN single point (64 atoms, 9 k-points, spin-polarised): 70 s on 16 vCPUs (Intel Xeon).", "r²SCAN single point, 19 runs: from 7 s (8 atoms, 128 k-points) to 5.5 min (64 atoms, 9 k-points, spin-polarised) on 4 vCPUs, summing to 53 min.", "Together these used 5.3 vCPU-hours.", "Its runs, timed or not, include those on the perfect crystal."]}}